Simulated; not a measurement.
{"formula": "ScTiIrO6", "space_group": "P-31c", "property": "lattice thermal conductivity", "of": {"temperature_K": 300}, "method": {"name": "harmonic phonons by finite displacements in r²SCAN", "program": "Our DFT code for the forces and phonopy 4.13 for the interpolation, with our own scripts for the force constants and sums", "known_error": "In our tests of r²SCAN, 11 of 136 crystals with a measured structure had an imaginary mode, and in 7 crystals whose lowest mode was at 20i to 73i cm⁻¹, VASP's lay within 9 cm⁻¹ of it."}, "notes": ["The electrons are smeared by 0.15 eV, which weakens any anomaly that comes from the Fermi surface.", "The k-points can move a metal's low modes far: in our tests a denser mesh raised one by half in one metal, and made a large imaginary one real in another.", "The spectrum is that of this magnetic state, and weak moments that the real metal lacks could hide an instability.", "The values leave out spin–orbit coupling.", "The remaining notes are on the crystal's structure and ground state.", "The magnetic orders were compared without spin–orbit coupling, which is strong on Ir, and can change which is lowest.", "r²SCAN can choose the wrong magnetic order, or give one to a crystal that really has none."], "caution": "Some of these results are doubtful; see the notes after them.", "values": {"conductivity_W_per_m_K": null}, "structure": {"cell": {"a": 5.027, "c": 9.184}, "sites": [["Sc", "2b", 0, 0, 0], ["Ti", "2c", "1/3", "2/3", 0.25], ["Ir", "2d", "2/3", "1/3", 0.25], ["O", "12i", 0.0004, 0.3446, 0.1343]], "relaxed_in": "r²SCAN", "starting_structure": "a calculated one from the Alexandria database"}, "ground_state": {"method": "r²SCAN", "program": "our DFT code", "energy_above_hull_meV_per_atom": 74, "magnetic_order": "antiferromagnetic", "kind_of_order_is_decided_in_this_method": false}, "notes_on_the_results": {"notes": ["No conductivity was calculated, since the Boltzmann equation needs every phonon to be real.", "The imaginary modes weren't calculated again with more k-points, although too few can make one where the bands are steep.", "There are imaginary modes at 4 of the 4 wavevectors that were calculated. The lowest calculated mode is 174i cm⁻¹ at M. It has 55% of its kinetic energy on Ti, 33% on O and 12% on Ir. Ti moves furthest. So in r²SCAN the crystal would distort at 0 K, but that functional can invent such a mode in a magnetic metal. In our test it gave a stable ferromagnet (hcp Co) a mode of about 250i cm⁻¹ in two codes, where PBEsol has a real one at 266 cm⁻¹.", "The remaining notes are on the crystal's structure and ground state.", "The magnetic order is undecided, since the lowest states are too close to rank with confidence.", "The Ir ions lie on a symmetry axis and, by a rough count from the net moment, may have their d level partly filled, and no run started from a Jahn–Teller distortion that alternates from ion to ion. So r²SCAN could have missed a gap that needs such a distortion, or an order of the orbitals or charges.", "Without a U, the gap in r²SCAN of a compound with moments on an open d shell can be several times too narrow.", "By the formula's charges, its Ir has four 5d electrons, and in an octahedron spin–orbit coupling usually leaves such an ion with no moment (J = 0). So the real crystal may well have no moments on Ir, and no order of them. In our tests K₂OsBr₆ and Ba₂YIrO₆ kept their moments even with the coupling, though both are really non-magnetic (Warzanowski et al., doi:10.1103/PhysRevB.108.125120, 2023; and Hammerath et al., arXiv:1707.06027, 2017)."]}, "run_times": {"this_property": ["Our DFT code, r²SCAN single point, 48 runs (spin-polarised): from 13 s (18 atoms, 256 k-points) to 6.1 min (36 atoms, 128 k-points) on 16 vCPUs, summing to 2.3 h.", "phonopy, phonon spectrum and thermal properties from given force constants (18 atoms): 2 s on 4 vCPUs (AMD EPYC).", "phonopy, phonon density of states from given force constants (18 atoms): 2 s on 4 vCPUs (AMD EPYC).", "Together these used 37 vCPU-hours."]}}